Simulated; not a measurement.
{"material": "amorphous Ge₃₁Sb₇Te₃₂Se₃₀", "nominal_atomic_percent": {"Ge": 31.0, "Sb": 7.0, "Se": 30.0, "Te": 32.0}, "how_its_cells_were_made": "A learned potential (a NEP) cooled 6 melts of about 100 atoms (starting temperature 1200 K) at 0.7 K/ps, under 0.3 GPa, and another, PET-MAD, annealed them. VASP, in r²SCAN+rVV10 without spin, then relaxed each glass's atoms and volume at 0 K. The melts were cooled under a load, which was chosen to bring six trial glasses near their measured densities. So fast a quench leaves more disorder than a real glass has, and the composition may really crystallise or unmix.", "cell": "Number 1 of 6. One cell's values scatter about the glass's.", "atoms_in_the_cell": {"Ge": 30, "Sb": 6, "Se": 29, "Te": 31}, "structure": {"method": "A learned potential's quench, last relaxed in r²SCAN+rVV10 by our DFT code.", "cubic_cell_side_angstrom": 14.525, "positions_angstrom": {"Ge": [[9.96, 9.99, 13.04], [12.73, 5.97, 7.51], [10.73, 3.29, 1.41], [13.54, 0.44, 11.69], [11.57, 8.99, 3.7], [0.4, 11.59, 5.99], [12.37, 10.71, 12.66], [4.81, 8.28, 6.15], [1.12, 9.09, 6.15], [9.0, 14.19, 6.6], [7.25, 2.6, 8.49], [10.09, 14.23, 0.03], [10.77, 6.31, 13.01], [3.47, 9.07, 0.99], [6.83, 2.85, 1.3], [7.27, 4.48, 5.76], [2.03, 10.31, 12.54], [7.38, 14.51, 10.78], [11.9, 12.4, 5.25], [10.65, 2.83, 13.39], [3.61, 6.12, 10.99], [4.61, 0.75, 1.75], [11.07, 11.92, 1.76], [4.44, 12.52, 10.54], [0.53, 3.84, 2.93], [4.02, 12.02, 6.92], [6.56, 6.62, 8.83], [14.42, 2.21, 14.38], [0.74, 7.49, 2.11], [10.6, 5.69, 5.21]], "Sb": [[4.6, 5.9, 1.96], [7.26, 12.13, 3.61], [13.45, 2.48, 7.34], [10.3, 12.67, 10.06], [14.38, 6.81, 12.82], [2.62, 2.71, 9.12]], "Se": [[10.19, 7.06, 3.35], [5.41, 1.78, 14.24], [2.7, 7.07, 0.01], [9.61, 0.82, 12.41], [1.89, 9.66, 2.61], [10.62, 7.05, 7.16], [3.82, 10.86, 13.98], [2.13, 13.25, 6.28], [12.57, 4.19, 9.09], [1.0, 0.52, 13.16], [5.03, 13.6, 8.45], [13.13, 12.67, 7.26], [9.65, 4.47, 11.98], [5.14, 2.71, 3.08], [9.33, 3.69, 4.85], [9.21, 12.11, 7.73], [9.33, 1.42, 8.19], [12.83, 4.78, 5.38], [10.45, 10.47, 5.2], [6.33, 2.21, 10.57], [1.47, 3.79, 0.62], [10.67, 14.4, 4.91], [5.58, 8.4, 1.86], [6.03, 13.24, 1.62], [11.61, 9.56, 1.43], [13.0, 2.84, 12.47], [9.11, 7.87, 13.86], [8.15, 4.86, 8.08], [5.55, 13.69, 12.26]], "Te": [[8.73, 10.43, 10.77], [6.78, 14.36, 5.27], [2.19, 14.49, 2.2], [13.84, 8.0, 4.51], [1.84, 1.75, 4.25], [7.6, 5.2, 0.68], [0.46, 0.86, 9.27], [4.95, 10.82, 4.73], [1.91, 8.22, 10.93], [0.01, 7.7, 8.23], [5.59, 2.62, 6.5], [6.37, 6.45, 4.35], [13.86, 12.23, 3.61], [3.29, 9.86, 8.22], [2.28, 5.92, 3.77], [14.38, 9.56, 14.0], [8.81, 11.77, 0.05], [7.4, 7.2, 11.23], [1.36, 3.89, 6.87], [5.24, 10.07, 10.2], [1.82, 12.38, 10.94], [12.77, 11.19, 10.12], [12.78, 1.5, 1.76], [1.8, 4.24, 11.35], [12.61, 12.85, 14.16], [7.21, 8.59, 7.31], [5.68, 5.62, 12.69], [4.1, 5.92, 8.36], [8.81, 1.36, 2.01], [12.45, 5.79, 0.36], [12.17, 7.44, 11.14]]}}, "density": {"method": "The volume that VASP's r²SCAN+rVV10 gave after the learned potential's quench.", "known_error": "It was about 4% under the measured density in 32 chalcogenide glasses and films.", "g_per_cm3": 4.96}, "thermal_conductivity": {"method": "Calculated by the harmonic theory of Allen and Feldman, in r²SCAN+rVV10 without spin, by our plane-wave PAW DFT code. That relaxed the cell's atoms again at its volume, to 0.003 eV/Å, and found its force constants by perturbation theory, at 300 eV and Γ. They were interpolated to 4×4×4 wavevectors, with the long-ranged forces of the Born charges. A mode's diffusivity sums its couplings to the others by the heat flux, and we gave that sum's delta function a Gaussian's standard deviation of 0.35 meV, which is four spacings of the lower half of the modes. The modes have Bose–Einstein statistics, and the structure is frozen at every temperature. Anharmonicity, the long free paths of sound waves, any electrons' heat and a film's interfaces are left out.", "known_error": "It usually reads low, and it failed its check on changes. For about 35 chalcogenide glasses and films at room temperature, it gave a median of about 0.75 of the measured value, and 0.6 to 1.15 for eight in ten. Most bulk selenides read about 0.7, as did Ge₂Sb₂Te₅, the best-measured film, while one laboratory's films and two Te-rich glasses mostly read high. It followed the changes among bulk Ge–Ga–Se glasses, but among like tellurides it did worse than assuming none. Other temperatures are unchecked, and many such glasses soften or crystallise below 600 K.", "at_300_k_w_per_m_k": 0.14, "along_x_y_and_z_at_300_k_w_per_m_k": [0.132, 0.145, 0.143], "by_temperature_w_per_m_k": {"100 K": 0.13, "150 K": 0.135, "200 K": 0.138, "250 K": 0.139, "300 K": 0.14, "400 K": 0.14, "500 K": 0.141, "600 K": 0.141}}, "dielectric_response": {"method": "Perturbation theory in r²SCAN+rVV10 by our DFT code, on one shifted k-point, with the ions' part from the harmonic modes at Γ. One soft mode can dominate that part in a cell.", "known_error": "These weren't checked against measurements, and defect levels in a quenched cell's gap can inflate them. In 99 chalcogenide cells the electronic constant was a median 6% above that of a method in VASP, and the static one 9%. In this cell, the program warned that the k-points may be too few for this response.", "electronic_dielectric_constant": 12.1, "static_dielectric_constant": 21.1, "mean_born_charges_e": {"Ge": 2.28, "Sb": 2.63, "Se": -1.74, "Te": -1.08}}, "run_times": ["r²SCAN+rVV10 relaxation, perturbation theory with a field and Allen–Feldman sums in our DFT code (96 atoms): 1,058 s on 16 vCPUs (AMD EPYC)."]}